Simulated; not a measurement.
{"formula": "Sr(NO3)2", "space_group": "Fdd2", "property": "spin–orbit splittings at the band edges", "method": {"name": "r²SCAN with spin–orbit coupling", "program": "dft", "known_error": "In our tests on 11 semiconductors with no atom heavier than tellurium, r²SCAN's split-off energies were typically 5% under the measured ones (in Carrier and Wei, arXiv:cond-mat/0403409), while its gaps are usually too narrow, and its spin splittings have had only one test against measurement (Sakano et al., arXiv:1205.3005)."}, "notes": ["The bands, and so the gap, were made self-consistent with spin–orbit coupling, with no atom moved.", "Coordinates of k are in the reciprocal axes of the conventional cell.", "The remaining notes are on the crystal's structure and ground state.", "The gap in r²SCAN is typically 20 to 30% too narrow, by our tests."], "caution": "The crystal's structure or ground state is in some doubt; see the notes after the results.", "values": {"r²SCAN_gap_without_the_coupling_eV": 3.92, "r²SCAN_gap_with_the_coupling_eV": 3.92, "valence_top_at": "near k = (0.69, 0.02, 0.01)", "conduction_bottom_at": "near k = (0.69, 0.02, 0.01)", "valence_spin_splitting_meV": 6, "conduction_spin_splitting_meV": 1}, "structure": {"cell": {"a": 11.276, "b": 12.289, "c": 6.965}, "sites": [["Sr", "8a", 0, 0, 0], ["N", "16b", 0.0265, 0.215, 0.6307], ["O", "16b", 0.0186, 0.3642, 0.2162], ["O", "16b", 0.0352, 0.1994, 0.1182], ["O", "16b", 0.1235, 0.4601, 0.8096]], "relaxed_in": "r²SCAN", "starting_structure": "a calculated one from the Alexandria database"}, "ground_state": {"method": "r²SCAN", "program": "dft", "energy_above_hull_meV_per_atom": 29, "magnetic_order": "none"}, "notes_on_the_results": {"notes": ["Without the coupling, neither edge is a threefold level that lies clear of the other bands, so no split-off energy is given.", "Spins at the valence edge: the band's two branches lie 6.0 meV apart. The edge lies 0.175 Å⁻¹ from the zone-boundary point k = (1, 0, 0), where time reversal makes them meet, and 27 meV higher than the band there. That is more than the splitting, so the edge has been moved by something else, and no linear coefficient describes it.", "Spins at the conduction edge: the band's two branches lie 1.4 meV apart. The edge lies 0.152 Å⁻¹ from the zone-boundary point k = (1, 0, 0), where time reversal makes them meet, and 27 meV lower than the band there. That is more than the splitting, so the edge has been moved by something else, and no linear coefficient describes it.", "The remaining notes are on the crystal's structure and ground state.", "The crystal lies 29 meV per atom above another structure of this formula, a measured one (COD 9011344) in space group Pa-3."]}, "run_times": {"this_property": ["r²SCAN+SOC single point with band energies (18 atoms, 45 k-points, with a search for the band edges over many further k-points): 37 s on 16 vCPUs (AMD EPYC)."]}}